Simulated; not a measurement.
{"formula": "Co21Ga2B6", "space_group": "Fm-3m", "property": "magnetocrystalline anisotropy and orbital moments", "method": {"name": "r²SCAN with spin–orbit coupling, by second variation with a local stand-in for r²SCAN's exchange–correlation kernel in the spins' response", "program": "dft", "known_error": "We haven't tested its orbital moments against measurements."}, "notes": ["Orbital moments are means over a site's atoms, within atomic spheres, in second variation, and positive where parallel to the atom's spin.", "The finest k-mesh has 125 points, with 156 empty bands and a smearing of 0.1 eV.", "An element's sites are numbered as they come in the structure.", "The remaining notes are on the crystal's structure and ground state.", "r²SCAN puts the magnetic metals Cr, Fe and Co too low in energy beside many of their compounds, so one that has been made can seem unstable, most of all where that element is among its competing phases.", "r²SCAN can give a metal moments that are too large, or that the real one lacks, and can choose the wrong order."], "values": {"anisotropy_constant_MJ_per_m3": null, "spin_magnetisation_T": 1.09, "orbital_moments_μB": {"spins along a": {"Co1": 0.084, "Co2": 0.04, "Co3": 0.069}}}, "structure": {"cell": {"a": 10.395}, "sites": [["Co", "4a", 0, 0, 0], ["Co", "32f", 0.3818, 0.3818, 0.3818], ["Co", "48h", 0, 0.1703, 0.1703], ["Ga", "8c", 0.25, 0.25, 0.25], ["B", "24e", 0.2779, 0, 0]], "relaxed_in": "r²SCAN", "starting_structure": "a calculated one from the Materials Project"}, "ground_state": {"method": "r²SCAN", "program": "dft", "energy_above_hull_meV_per_atom": 33, "magnetic_order": "ferromagnetic"}, "notes_on_the_results": {"notes": ["Spin–orbit coupling is added to the collinear state by second variation. In r²SCAN the spin moments within atomic spheres are Co1 2.10, Co2 0.88, Co3 1.61, Ga −0.05, B −0.09 μB.", "The crystal and its order are cubic, so to second order in the coupling no direction is favoured. The fourth-order constant that is left isn't calculated. In a metal it is usually some hundredths of a MJ/m³, but can be much more where an atom has a large orbital moment."]}, "run_times": {"this_property": ["r²SCAN single point with force-theorem magnetic anisotropy (29 atoms, 5×5×5 k-mesh, spin-polarised): 57 s on 16 vCPUs (AMD EPYC)."]}}